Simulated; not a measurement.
{"subject": "Diffusion of one Cu adatom on Cu(111) with Pt in a quarter of its top layer", "series": ["Adatoms on Cu(111) with Pt in a quarter of its top layer, in which the adatom changes", "Cu adatoms on Cu(111), with a solute in a quarter of its top layer, in which the solute changes"], "substrate": "The cell has Cu₆₀Pt₄ and one adatom, in 10.07 × 10.07 Å at 60°, and is 21.7 Å high. It was cut from the fcc crystal (a = 3.561 Å in r²SCAN+rVV10), with close-packed rows along x, and its lowest 32 atoms are held. The added element's arrangement is a chosen model, p(2×2), and wasn't compared with others, such as mixed, clustered or misfitted ones. The clean slab was relaxed in each semilocal method, also from one random shake, which found nothing lower by over 0.02 eV. No other reconstruction was tried, whatever the real face does.", "method": {"r²SCAN+rVV10": "Plane-wave PAW in the DFT code, with a cutoff of 570 eV (the middle of a smooth one), 3 × 3 k-points centred on Γ, Gaussian smearing of 0.15 eV extrapolated to zero, and a dipole correction. Sites and saddles were run without spin, unless a test of each found a lower magnetic state. Each site and saddle is converged to 0.03 eV/Å on DFT's own forces, and each saddle's DFT curvature along its path is negative or nearly zero, unless a doubt says otherwise. Forces had an SCF tolerance of 1e-6 eV an atom, which is looser than the default. Each energy had the default, and the program's search for lower electronic states.", "PBEsol": "Converged in the same way at its own lattice constant (+0.1%), with a cutoff of 420 eV. Its points began at r²SCAN+rVV10's, and it had no search of its own for other sites or paths.", "RPBE": "Converged in the same way at its own lattice constant (+3.2%), with a cutoff of 420 eV. Its points began at r²SCAN+rVV10's, and it had no search of its own for other sites or paths.", "search": "The learned potential PET-MAD-S v1.6.0, corrected to this case's 14 r²SCAN+rVV10 points, proposed the structures. From 10 unlike places it found 4 sites and traced 5 paths between sites, and 6 exchanges with one surface atom, of which DFT followed the lowest if it came within about 0.6 eV of the hops. Every energy here is DFT's, but which sites a saddle joins, and the stability of each point in other directions, rest on that corrected potential. An exchange that DFT didn't follow can still end far below the adatom's lowest site.", "left_out": "The energies have no zero-point or thermal part, and no spin–orbit coupling. The cell is neutral, and the surface has no defects but those named."}, "known_errors": ["No measurement on a strained, capped, alloyed or partly covered metal was compared. Against 87 measured barriers on flat faces, mostly of metals, r²SCAN+rVV10's median error is 26% (0.08 eV), more often too high than too low, which misses our mark of 20%. Between cases that share an adatom or a substrate and differ by over 0.1 eV, it has the right order in 169 of 186 pairs, with a mean error of 47% of the mean difference. The measurements have errors too, and those of different laboratories sometimes differ severalfold. On the 67 that all three have, the median errors are 25% in r²SCAN+rVV10, 26% in PBEsol and 19% in RPBE.", "Against 26 measured adsorption energies of metal atoms, nearly all on metals, r²SCAN+rVV10's median error is 26% (0.53 eV; always guessing the measured median gives 15%), and it binds too strongly in 21. That misses our mark of 10%.", "A harder search from other starts, begun on another potential, was made for 24 random cases of this sort. It changed none of 31 barriers by over 0.03 eV, and 2 more had a value in only one of the searches. Rearranged structures are only met by chance, and it met one over 0.1 eV below the usual search's lowest in 1 of those cases. In one its lowest site was 1.6 eV (20%) higher.", "In 15 random cases on flat metals, two more layers with a finer k-mesh and more vacuum changed barriers by a mean of 0.01 eV (2% of their mean size) and at most 0.03 eV, and adsorption energies by a mean of 0.04 eV (1% or less of their mean size) and at most 0.14 eV. In 1 case the larger cell gave no barrier. In one more the two cells' lowest sites were unlike structures, 2.8 eV apart.", "In 11 random cases on flat metals, a wider cell changed barriers by a mean of 0.01 eV (3% of their mean size) and at most 0.07 eV, and adsorption energies by a mean of 0.04 eV (1% of their mean size) and at most 0.11 eV. In one more the two cells' lowest sites were unlike structures, 1.1 eV apart."], "meanings": "An adsorption energy is from the clean slab and the free atom, and is negative where the atom binds. A barrier for hopping is the highest saddle on the lowest route that was found from the adatom's lowest site to a copy of it, less that site's energy. A structure counts as rearranged, and not as a site, if an atom of the slab has left its place, or if the adatom lies over 2 Å below where it would touch the slab from above (by covalent radii).", "energies_eV": {"barrier for hopping, in the easiest direction": {"r²SCAN+rVV10": 0.108, "PBEsol": 0.114, "RPBE": 0.154}, "adsorption energy": {"r²SCAN+rVV10": -3.121, "PBEsol": -3.062, "RPBE": -2.29}}, "agreement_between_methods": ["The barrier for hopping spans 0.046 eV among these 3 methods, or 37% of their mean size.", "The adsorption energy spans 0.831 eV among these 3 methods, or 29% of their mean size.", "They agree on the sign of each energy that more than one of them gives."], "rates_per_second": {"about": "At 25, 100, 250 and 400 °C, for crossing one copy of that saddle from the site that its barrier counts from, by transition-state theory with no tunnelling or recrossing. Every method takes r²SCAN+rVV10's prefactors, which treat the adatom alone, on a held slab, as a quantum harmonic oscillator. The prefactors haven't been checked against measurements, and an error of 0.1 eV in a barrier changes a rate 49-fold at 25 °C and 5.6-fold at 400 °C.", "hopping, in the easiest direction": {"prefactor": "2.4e12, 2.4e12, 2.4e12, 2.4e12 (from vibrations of 2.6, 2.7 and 6.0 THz at the site, and 3.1 and 5.7 THz across the saddle)", "note": "The barrier is under 3 kT from 250 °C in r²SCAN+rVV10 and PBEsol, and from 400 °C in RPBE. The motion is then no longer by separate hops, and the rate is only a scale.", "r²SCAN+rVV10": "3.6e10, 8.4e10, 2.2e11, 3.7e11", "PBEsol": "2.9e10, 7.0e10, 1.9e11, 3.4e11", "RPBE": "6.0e9, 2.0e10, 7.9e10, 1.7e11", "fastest_over_slowest": "6, 4.2, 2.8, 2.2"}}, "routes_in_r²SCAN+rVV10": {"barrier for hopping, in the easiest direction": "Routes of this height span the whole plane. On the corrected potential one of them has 4 moves, of 1.3, 1.3, 1.6 and 1.6 Å, and advances by (-5.0, 0.0) Å."}, "sites_and_saddles_in_r²SCAN+rVV10": {"lowest site": {"place": "an hcp hollow (above an atom of the second layer)", "nearest_neighbours_A": "2 Cu at 2.37, 1 Pt at 2.46", "height_over_the_clean_slab's_outermost_atom_A": 1.87, "most_displaced_atom_of_the_slab": "Cu, by 0.04 Å", "adatom's_Bader_charge_e": 0.18, "adatom's_Hirshfeld_moment_muB": 0.0, "change_in_the_work_function_eV": -0.48, "atoms_around_the_adatom_A": "Cu 0.00 0.00 0.00; Cu -1.28 0.61 -1.90; Cu 1.29 0.61 -1.90; Pt 0.00 -1.59 -1.87; Cu 0.00 2.77 -1.84; Cu -2.52 -1.58 -1.86; Cu 2.52 -1.58 -1.86; Cu 0.00 -0.12 -4.00"}, "saddle of the hop": {"energy_over_the_lowest_site_eV": 0.108, "place": "0.2 Å from an fcc hollow (above no atom of the second layer)", "nearest_neighbours_A": "2 Cu at 2.32, 1 Cu at 2.43", "height_over_the_clean_slab's_outermost_atom_A": 1.77, "most_displaced_atom_of_the_slab": "Cu, by 0.10 Å", "adatom's_Bader_charge_e": 0.14, "adatom's_Hirshfeld_moment_muB": 0.0, "change_in_the_work_function_eV": -0.43, "adatom's_rough_share_of_the_motion_along_the_path": 0.84, "atoms_around_the_adatom_A": "Cu 0.00 0.00 0.00; Cu -1.31 -0.51 -1.85; Cu 1.31 -0.50 -1.85; Cu 0.00 1.69 -1.75; Pt 0.00 -2.65 -1.74; Pt -2.52 1.70 -1.78; Pt 2.52 1.70 -1.78; Cu -2.52 -2.68 -1.77; Cu 0.00 -1.21 -3.90; Cu 2.52 -2.68 -1.77; Cu -1.25 0.96 -3.89"}, "other site 1": {"energy_over_the_lowest_site_eV": 0.007, "place": "an fcc hollow (above no atom of the second layer)", "nearest_neighbours_A": "2 Cu at 2.37, 1 Pt at 2.45", "height_over_the_clean_slab's_outermost_atom_A": 1.87, "most_displaced_atom_of_the_slab": "Cu, by 0.04 Å", "adatom's_Bader_charge_e": 0.18, "adatom's_Hirshfeld_moment_muB": 0.0, "change_in_the_work_function_eV": -0.47, "atoms_around_the_adatom_A": "Cu 0.00 0.00 0.00; Cu -1.18 -0.81 -1.89; Cu 0.11 1.42 -1.89; Pt 1.37 -0.79 -1.87; Cu -2.41 1.39 -1.84; Cu 2.62 1.40 -1.85; Cu 0.10 -2.96 -1.85; Cu -1.16 0.67 -3.97"}}, "clean_surface": {"work_function_eV": {"r²SCAN+rVV10": 5.14, "PBEsol": 5.17, "RPBE": 4.83}, "top_layer's_d_band_centre_from_the_Fermi_level_eV": {"r²SCAN+rVV10": {"Cu": -2.5, "Pt": -2.68}}}, "free_atom": {"moment_muB": {"r²SCAN+rVV10": 1.0, "PBEsol": 1.0, "RPBE": 1.0}}, "run_times": ["r²SCAN+rVV10 relaxation of a bulk metal in the DFT code (1 atoms): 8 s on 8 vCPUs (AMD EPYC).", "r²SCAN+rVV10 relaxation of a clean slab (64 atoms): 454 s on 16 vCPUs (AMD EPYC).", "search for sites and paths on the learned potential PET-MAD-S v1.6.0 (65 atoms): 310 s on 8 vCPUs (Intel Xeon).", "r²SCAN+rVV10 single points that steer the search in the DFT code, 3 runs (65 atoms): 84 to 239 s each on 16 vCPUs (AMD EPYC, Intel Xeon).", "search for sites and paths on the learned potential PET-MAD-S v1.6.0, corrected to the DFT points so far, 4 runs (65 atoms): 130 to 488 s each on 8 vCPUs (AMD EPYC, Intel Xeon).", "r²SCAN+rVV10 points that settle a minimum, and its search for lower states, in the DFT code, 3 runs (65 atoms): 683 to 874 s each on 16 vCPUs (AMD EPYC, Intel Xeon).", "r²SCAN+rVV10 points that settle a saddle, and its search for lower states, in the DFT code, 2 runs (65 atoms): 498 to 1,844 s each on 16 vCPUs (AMD EPYC, Intel Xeon).", "r²SCAN+rVV10 single point of a clean slab, with the search for lower states, in the DFT code (64 atoms): 638 s on 16 vCPUs (Intel Xeon).", "r²SCAN+rVV10 states of a free atom in the DFT code (1 atoms): 40 s on 8 vCPUs (AMD EPYC).", "r²SCAN+rVV10 single points for the adatom's vibrations in the DFT code, 2 runs (65 atoms): 245 to 358 s each on 16 vCPUs (AMD EPYC).", "PBEsol relaxation of a bulk metal in the DFT code (1 atoms): 7 s on 8 vCPUs (AMD EPYC).", "PBEsol relaxation of a clean slab, 2 runs (64 atoms): 19 to 173 s each on 16 vCPUs (AMD EPYC, Intel Xeon).", "PBEsol single point of a clean slab, with the search for lower states, in the DFT code (64 atoms): 153 s on 16 vCPUs (AMD EPYC).", "PBEsol states of a free atom in the DFT code (1 atoms): 11 s on 8 vCPUs (AMD EPYC).", "PBEsol points that settle a minimum, and its search for lower states, in the DFT code, 3 runs (65 atoms): 134 to 199 s each on 16 vCPUs (AMD EPYC).", "PBEsol points that settle a saddle, and its search for lower states, in the DFT code, 2 runs (65 atoms): 163 to 202 s each on 16 vCPUs (AMD EPYC).", "RPBE relaxation of a bulk metal in the DFT code (1 atoms): 6 s on 8 vCPUs (AMD EPYC).", "RPBE relaxation of a clean slab, 2 runs (64 atoms): 16 to 465 s each on 16 vCPUs (AMD EPYC, Intel Xeon).", "RPBE single point of a clean slab, with the search for lower states, in the DFT code (64 atoms): 203 s on 16 vCPUs (Intel Xeon).", "RPBE states of a free atom in the DFT code (1 atoms): 11 s on 8 vCPUs (AMD EPYC).", "RPBE points that settle a minimum, and its search for lower states, in the DFT code, 3 runs (65 atoms): 217 to 352 s each on 16 vCPUs (AMD EPYC, Intel Xeon).", "RPBE points that settle a saddle, and its search for lower states, in the DFT code, 2 runs (65 atoms): 196 to 200 s each on 16 vCPUs (AMD EPYC)."]}